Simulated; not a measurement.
{"formula": "FeSO4", "space_group": "Cmcm", "property": "shifts of the vibrations at Γ with pressure", "method": {"name": "harmonic modes at Γ, from force constants by displacements in r²SCAN+U, in cells with 2% less and more volume, with the shape and atoms relaxed, in the same magnetic order", "program": "The DFT code, with our own scripts for the modes and their slopes", "known_error": "We haven't tested a magnet's slopes against measurement, but in 14 insulators without moments, half of 62 measured slopes, all under 10 cm⁻¹ per GPa, were met within 0.4."}, "notes": ["A Grüneisen parameter is −d ln ν/d ln V, and a slope is that times the frequency over the bulk modulus, both at zero pressure and 0 K.", "In our tests, two codes' Grüneisen parameters differed by up to 0.15 for lines above 170 cm⁻¹, and mostly by up to 0.4 for those from 90 to 150, and none under 90 was compared. For a line near 90 cm⁻¹ that pressure softens fast, they were −5.9 and −4.4.", "Polar modes are taken at their transverse frequencies.", "The remaining notes are on the crystal's structure and ground state.", "In our tests on oxides, the gap in r²SCAN with a U missed measured ones by 0.5 eV on average, and was about as often too wide as too narrow.", "r²SCAN+U can choose the wrong magnetic order, or give one to a crystal that really has none."], "caution": "Some of these results are doubtful; see the notes after them.", "structure": {"cell": {"a": 5.274, "b": 8.015, "c": 6.606}, "sites": [["Fe", "4a", 0, 0, 0], ["S", "4c", 0, 0.349, 0.25], ["O", "8f", 0, 0.2483, 0.0651], ["O", "8g", 0.2312, 0.4571, 0.25]], "relaxed_in": "r²SCAN+U (U = 2.5 eV on Fe)", "starting_structure": "a calculated one from the Materials Project"}, "values": {"highest_mode_slope_cm-1_per_GPa": 5.3, "highest_mode_gruneisen_parameter": 0.3, "least_gruneisen_parameter_of_modes_from_50_cm-1": 0.0, "modes": [{"frequency_cm-1": 131, "symmetry": "B3u", "allowed_in": "infrared", "gruneisen_parameter": 0.0, "slope_cm-1_per_GPa": 0.1, "kinetic_energy_and_motion": "O 87%; turns SO₄ groups"}, {"frequency_cm-1": 133, "symmetry": "Au", "allowed_in": "neither Raman nor infrared", "gruneisen_parameter": 2.1, "slope_cm-1_per_GPa": 4.1, "kinetic_energy_and_motion": "Fe 94%"}, {"frequency_cm-1": 137, "symmetry": "B3g", "allowed_in": "Raman", "gruneisen_parameter": 0.8, "slope_cm-1_per_GPa": 1.7, "kinetic_energy_and_motion": "O 71%, S 29%; shifts SO₄ groups"}, {"frequency_cm-1": 142, "symmetry": "B1u", "allowed_in": "infrared", "gruneisen_parameter": 0.1, "slope_cm-1_per_GPa": 0.3, "kinetic_energy_and_motion": "Fe 53%, O 45%"}, {"frequency_cm-1": 145, "symmetry": "B1g", "allowed_in": "Raman", "gruneisen_parameter": 1.5, "slope_cm-1_per_GPa": 3.2, "kinetic_energy_and_motion": "O 93%; turns SO₄ groups"}, {"frequency_cm-1": 186, "symmetry": "B1u", "allowed_in": "infrared", "gruneisen_parameter": 2.7, "slope_cm-1_per_GPa": 7.4, "kinetic_energy_and_motion": "Fe 75%; stretches Fe–O"}, {"frequency_cm-1": 196, "symmetry": "B3u", "allowed_in": "infrared", "gruneisen_parameter": 3.04, "slope_cm-1_per_GPa": 8.8, "kinetic_energy_and_motion": "Fe 50%, O 46%; stretches Fe–O"}, {"frequency_cm-1": 201, "symmetry": "Ag", "allowed_in": "Raman", "gruneisen_parameter": 0.86, "slope_cm-1_per_GPa": 2.5, "kinetic_energy_and_motion": "O 70%, S 30%; shifts SO₄ groups"}, {"frequency_cm-1": 211, "symmetry": "Au", "allowed_in": "neither Raman nor infrared", "gruneisen_parameter": 1.73, "slope_cm-1_per_GPa": 5.4, "kinetic_energy_and_motion": "O 94%; turns SO₄ groups"}, {"frequency_cm-1": 217, "symmetry": "B1g", "allowed_in": "Raman", "gruneisen_parameter": 1.42, "slope_cm-1_per_GPa": 4.5, "kinetic_energy_and_motion": "O 76%, S 24%; shifts SO₄ groups"}, {"frequency_cm-1": 237, "symmetry": "B2u", "allowed_in": "infrared", "gruneisen_parameter": 1.71, "slope_cm-1_per_GPa": 6.0, "kinetic_energy_and_motion": "Fe 91%"}, {"frequency_cm-1": 263, "symmetry": "B2g", "allowed_in": "Raman", "gruneisen_parameter": 1.83, "slope_cm-1_per_GPa": 7.1, "kinetic_energy_and_motion": "O 100%; turns SO₄ groups"}, {"frequency_cm-1": 300, "symmetry": "B2u", "allowed_in": "infrared", "gruneisen_parameter": 0.06, "slope_cm-1_per_GPa": 0.2, "kinetic_energy_and_motion": "Fe 67%, O 26%"}, {"frequency_cm-1": 328, "symmetry": "B3g", "allowed_in": "Raman", "gruneisen_parameter": 1.22, "slope_cm-1_per_GPa": 5.9, "kinetic_energy_and_motion": "O 90%; turns SO₄ groups"}, {"frequency_cm-1": 332, "symmetry": "B1u", "allowed_in": "infrared", "gruneisen_parameter": 1.31, "slope_cm-1_per_GPa": 6.4, "kinetic_energy_and_motion": "O 66%, Fe 33%; turns SO₄ groups"}, {"frequency_cm-1": 444, "symmetry": "Ag", "allowed_in": "Raman", "gruneisen_parameter": 0.02, "slope_cm-1_per_GPa": 0.1, "kinetic_energy_and_motion": "O 100%; bends SO₄ groups"}, {"frequency_cm-1": 469, "symmetry": "B2u", "allowed_in": "infrared", "gruneisen_parameter": 0.35, "slope_cm-1_per_GPa": 2.4, "kinetic_energy_and_motion": "O 95%; bends SO₄ groups"}, {"frequency_cm-1": 470, "symmetry": "Au", "allowed_in": "neither Raman nor infrared", "gruneisen_parameter": 0.83, "slope_cm-1_per_GPa": 5.7, "kinetic_energy_and_motion": "O 100%; bends SO₄ groups"}, {"frequency_cm-1": 480, "symmetry": "B2g", "allowed_in": "Raman", "gruneisen_parameter": 0.56, "slope_cm-1_per_GPa": 4.0, "kinetic_energy_and_motion": "O 100%; bends SO₄ groups"}, {"frequency_cm-1": 587, "symmetry": "B3u", "allowed_in": "infrared", "gruneisen_parameter": 0.23, "slope_cm-1_per_GPa": 2.0, "kinetic_energy_and_motion": "O 70%, S 29%; bends SO₄ groups"}, {"frequency_cm-1": 587, "symmetry": "Ag", "allowed_in": "Raman", "gruneisen_parameter": 0.08, "slope_cm-1_per_GPa": 0.7, "kinetic_energy_and_motion": "O 74%, S 26%; bends SO₄ groups"}, {"frequency_cm-1": 589, "symmetry": "B2u", "allowed_in": "infrared", "gruneisen_parameter": 0.09, "slope_cm-1_per_GPa": 0.8, "kinetic_energy_and_motion": "O 73%, S 26%; bends SO₄ groups"}, {"frequency_cm-1": 590, "symmetry": "B1g", "allowed_in": "Raman", "gruneisen_parameter": 0.19, "slope_cm-1_per_GPa": 1.6, "kinetic_energy_and_motion": "O 74%, S 26%; bends SO₄ groups"}, {"frequency_cm-1": 667, "symmetry": "B1u", "allowed_in": "infrared", "gruneisen_parameter": 0.18, "slope_cm-1_per_GPa": 1.7, "kinetic_energy_and_motion": "O 74%, S 24%; bends SO₄ groups"}, {"frequency_cm-1": 671, "symmetry": "B3g", "allowed_in": "Raman", "gruneisen_parameter": 0.24, "slope_cm-1_per_GPa": 2.4, "kinetic_energy_and_motion": "O 82%, S 18%; bends SO₄ groups"}, {"frequency_cm-1": 984, "symmetry": "B2u", "allowed_in": "infrared", "gruneisen_parameter": 0.23, "slope_cm-1_per_GPa": 3.3, "kinetic_energy_and_motion": "O 91%; stretches S–O"}, {"frequency_cm-1": 986, "symmetry": "Ag", "allowed_in": "Raman", "gruneisen_parameter": 0.22, "slope_cm-1_per_GPa": 3.3, "kinetic_energy_and_motion": "O 89%; stretches S–O"}, {"frequency_cm-1": 1008, "symmetry": "B1g", "allowed_in": "Raman", "gruneisen_parameter": 0.2, "slope_cm-1_per_GPa": 2.9, "kinetic_energy_and_motion": "O 56%, S 44%; stretches S–O antisymmetrically"}, {"frequency_cm-1": 1024, "symmetry": "B3u", "allowed_in": "infrared", "gruneisen_parameter": 0.22, "slope_cm-1_per_GPa": 3.3, "kinetic_energy_and_motion": "O 54%, S 45%; stretches S–O antisymmetrically"}, {"frequency_cm-1": 1096, "symmetry": "Ag", "allowed_in": "Raman", "gruneisen_parameter": 0.18, "slope_cm-1_per_GPa": 2.9, "kinetic_energy_and_motion": "O 66%, S 34%; stretches S–O antisymmetrically"}, {"frequency_cm-1": 1114, "symmetry": "B2u", "allowed_in": "infrared", "gruneisen_parameter": 0.19, "slope_cm-1_per_GPa": 3.1, "kinetic_energy_and_motion": "O 65%, S 35%; stretches S–O antisymmetrically"}, {"frequency_cm-1": 1151, "symmetry": "B1u", "allowed_in": "infrared", "gruneisen_parameter": 0.33, "slope_cm-1_per_GPa": 5.7, "kinetic_energy_and_motion": "O 59%, S 41%; stretches S–O antisymmetrically"}, {"frequency_cm-1": 1222, "symmetry": "B3g", "allowed_in": "Raman", "gruneisen_parameter": 0.3, "slope_cm-1_per_GPa": 5.3, "kinetic_energy_and_motion": "O 56%, S 44%; stretches S–O antisymmetrically"}], "bulk_modulus_GPa": 68, "percent_change_of_axes_for_1_percent_of_volume": {"a": 0.05, "b": 0.37, "c": 0.59}}, "ground_state": {"method": "r²SCAN+U", "program": "dft", "energy_above_hull_meV_per_atom": 0, "magnetic_order": "antiferromagnetic"}, "notes_on_the_results": {"notes": ["Those differ slightly, which adds to the error of any difference between the runs, and can by itself fail a check.", "A separate calculation of its harmonic spectrum, by frozen waves, found no imaginary mode at its own wavevectors."]}, "run_times": {"this_property": ["r²SCAN+U relaxation in a fixed cell, 6 runs (24 atoms, 144 k-points, spin-polarised): from 20 s (2 steps) to 37 s (5 steps) on 16 vCPUs (AMD EPYC), summing to 2.8 min.", "r²SCAN+U finite-difference Γ-point phonons with their ground state (24 atoms, 36 k-points, spin-polarised): 10 min on 16 vCPUs (AMD EPYC).", "r²SCAN+U finite-difference Γ-point phonons with their ground state, 2 runs (24 atoms, 36 k-points, spin-polarised): 3.3 to 3.8 min each on 16 vCPUs (AMD EPYC).", "Together these used 5.3 vCPU-hours."]}}